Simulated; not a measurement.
{"formula": "Zr2Pd3Zn2", "space_group": "C2/m", "property": "electric field gradients and quadrupole couplings", "method": {"name": "r²SCAN", "program": "our DFT code", "known_error": "In our tests on 74 crystals, 83 quadrupole couplings of various elements lay typically 10% from the measured ones, and within 25% four times in five, though small ones can be far off."}, "notes": ["The gradients are for atoms at rest. Vzz is the tensor's principal value of largest size. A coupling is the size of eQVzz/h, for the isotope's tabulated quadrupole moment Q (Stone, IAEA, INDC(NDS)-0833, 2021). A site's number counts its element's sites in the structure's order."], "caution": "Some of these results are doubtful; see the notes after them.", "values": {"sites": {"Zr": {"Vzz_1e21_V_per_m2": 4.64, "asymmetry": 0.76, "isotope": "91Zr", "quadrupole_coupling_size_MHz": 19.8, "highest_NQR_line_MHz": 5.44}, "Pd1": {"Vzz_1e21_V_per_m2": 9.08, "asymmetry": 0.82, "isotope": "105Pd", "quadrupole_coupling_size_MHz": 145, "highest_NQR_line_MHz": 39.5}, "Pd2": {"Vzz_1e21_V_per_m2": 7.86, "asymmetry": 0.77, "isotope": "105Pd", "quadrupole_coupling_size_MHz": 125, "highest_NQR_line_MHz": 34.4}, "Zn": {"Vzz_1e21_V_per_m2": -3.9, "asymmetry": 0.13, "Vzz_axis": "at 59° to its shortest bond (to Zn)", "isotope": "67Zn", "quadrupole_coupling_size_MHz": 11.5, "highest_NQR_line_MHz": 3.44}}}, "structure": {"cell": {"a": 8.992, "b": 4.268, "c": 6.413, "beta": 104.63}, "sites": [["Zr", "4i", 0.372, 0, 0.2078], ["Pd", "2a", 0, 0, 0], ["Pd", "4i", 0.3189, 0, 0.7704], ["Zn", "4i", 0.111, 0, 0.4181]], "relaxed_in": "r²SCAN", "starting_structure": "a calculated one from the Alexandria database"}, "ground_state": {"method": "r²SCAN", "program": "our DFT code", "energy_above_hull_meV_per_atom": 74, "magnetic_order": "none"}, "notes_on_the_results": {"notes": ["The gradient at Pd1 and Pd2 is what is left of large parts that cancel. In our repeats of gradients over 0.3 × 10²¹ V/m² that passed our other checks, our DFT code's and VASP's sizes differed by over a quarter at 3 of 36 sites of Pd and 12 of 55 of Pt.", "At Zr, Pd1 and Pd2, a coarser mesh of k-points may change the gradient by up to a quarter, or by 0.04 × 10²¹ V/m² where it is small.", "Where the asymmetry is near 1, Vzz's sign and axis say little."]}, "run_times": {"this_property": ["Our DFT code, r²SCAN single point with electric field gradients, 2 runs (7 atoms): 21 s (1,600 k-points) and 60 s (3,520 k-points) on 16 vCPUs (Intel Xeon)."]}}